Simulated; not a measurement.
{"formula": "Mn2AlSi", "space_group": "I4/mmm", "property": "optical response and colour of a metal", "method": {"name": "r²SCAN", "program": "dft", "known_error": "In our tests on 21 metals, its reflectance near 633 nm missed the measured one by 4 percentage points in the median, but by 19 to 28 in copper, TiN and AuAl₂, and in an earlier test by 38 in VN."}, "notes": ["The spectrum is that of independent particles, without local fields or spin–orbit coupling. The free electrons' damping isn't calculated, but taken as 0.1 eV. The transitions between bands are smeared by 0.1 eV, and their lifetimes, which would smooth peaks and dips, are left out.", "A reflectance is a flat surface's at normal incidence, and the colour is that of its mirror reflection in daylight. They and ε are means over polarisations. The film is free-standing and has that mean ε, and the sunlight is AM1.5G. The sphere is far smaller than the wavelength, and a value for a range is a mean over photon energy.", "These are the figures of the magnetic order that is given, and can change much with that order. The plasma energy and colour can be far off if the moments are false.", "The lowest plasmon is taken as the first energy at which ε₁ rises through zero with an ε₂ under 2, or under 5 if that zero is sharp. The strongest peak of energy loss can lie far higher. Over 8 eV ε₁ often grazes zero, so the plasmon can be many eV wide, and another zero could have counted. Its energy hasn't been tested against measurement.", "The remaining notes are on the crystal's structure and ground state.", "r²SCAN can give a metal moments that are too large, or that the real one lacks, and can choose the wrong order."], "structure": {"cell": {"a": 3.781, "c": 7.2}, "sites": [["Mn", "4d", 0, 0.5, 0.25], ["Al", "2a", 0, 0, 0], ["Si", "2b", 0, 0, 0.5]], "relaxed_in": "r²SCAN", "starting_structure": "a calculated one from the Alexandria database"}, "values": {"unscreened_plasma_energy_of_free_electrons_eV": 3.99, "least_unscreened_plasma_energy_over_polarisations_eV": 3.62, "polarisation_of_plasmon_and_onset": "along c", "lowest_plasmon_eV": 19.1, "interband_onset_eV": null, "reflectance_percent": {"450 nm": 49, "550 nm": 50, "633 nm": 52, "650 nm": 53}, "permittivity_at_633_nm": {"ε1": 4.4, "ε2": 22}, "interband_ε2": {"0.5 eV": 36, "0.75 eV": 21, "1 eV": 23, "1.25 eV": 25, "1.5 eV": 23, "2 eV": 21, "3 eV": 16, "5 eV": 7.7}, "colour_CIELAB": {"L*": 76, "a*": 0, "b*": 1, "C*": 1}, "sunlight_absorbed_by_an_opaque_piece_percent": 47, "daylight_through_a_10_nm_film_percent": 22, "width_of_hyperbolic_range_eV": 0.0, "absorption_of_a_small_sphere_in_water_um2_per_um3": {"400 to 700 nm": 12, "700 to 1350 nm": 4.9}, "mean_interband_ε2_from_800_to_2500_nm": 24}, "ground_state": {"method": "r²SCAN", "program": "dft", "energy_above_hull_meV_per_atom": 33, "magnetic_order": "antiferromagnetic"}, "notes_on_the_results": {"notes": ["The free electrons' plasma energy is 3.99 eV (3.6 across c and 4.6 along c). The plasmon is given for light polarised along c, where the crystal conducts best. That polarisation's ε₁ first rises through zero at 1.04 eV, but with an ε₂ of 27 that is too damped to count as a plasmon. The lowest zero that is sharp, or has little loss, is the plasmon at 19.10 eV.", "Up to 8 eV, the mean ε₂ of the transitions between bands has a local peak of 12 at 6.2 eV. For light polarised along c, the ε₂ of the transitions between bands is already over 1 at 0.3 eV, the lowest energy that is looked at, so no onset is given. A clear window, in which it stays under 1 just above the plasmon, is looked for only where the plasmon lies under 5 eV.", "At 633 nm, depending on the polarisation, it reflects 51% across c and 55% along c, a contrast of 4 points.", "Between 0.5 and 5 eV, a small sphere of it in water absorbs with its most prominent peak at 4.92 eV, where its cross-section for each volume is 54 μm² per μm³ and ε is −1.9 + 6.5i for the polarisation that absorbs most. The sphere's plasmon needs ε₁ near −3.5 and a small ε₂.", "From 4.21 eV to 5.06 eV, ε₁ is negative for one polarisation and positive for another, and that is the widest of several such stretches. But to count as hyperbolic it has to be larger in size than ε₂ in both, and no such range is 0.05 eV wide. Within that stretch it comes nearest at 4.93 eV, where ε is 2.2 + 8.5i across c and −1.7 + 6.5i along c."]}, "run_times": {"this_property": ["r²SCAN single point with independent-particle optics (8 atoms, 810 k-points, 54 empty bands, spin-polarised): 8.0 min on 4 vCPUs (AMD EPYC)."]}}